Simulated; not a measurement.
{"formula": "SbSeI", "space_group": "Pnma", "property": "the optical frequencies, with the atoms that move in each", "method": {"name": "lattice dynamics at Γ, starting from the crystal as relaxed in vdW-DF2", "program": "VASP 6.6.1", "run_in": "vdW-DF2", "as_run": ["VASP calculated the vibrations at Γ from displacements in vdW-DF2, for the relaxed crystal."], "in_general": "The harmonic frequencies at the zone centre of the primitive cell are calculated in the ground state's own method and magnetic order, for a metal or an insulator. They leave out the longitudinal shift, anharmonicity and the rest of the zone, so they can't show that a crystal is stable. Against 15 or more crystals' measurements, r²SCAN's and HSE06's highest frequency was typically 2 or 3% off, more if soft. Our DFT code gives the force constants, or VASP the forces on displaced atoms, from which our own scripts take them. The scripts impose the crystal's symmetry and the acoustic sum rule, and find the modes."}, "notes": ["VASP calculated the vibrations at Γ from displacements in vdW-DF2, for the relaxed crystal."], "caution": "Some of these results are doubtful; see the notes after them.", "structure": {"cell": {"a": 9.305, "b": 4.347, "c": 11.139}, "sites": [["Sb", "4c", 0.1067, 0.25, 0.1285], ["Se", "4c", 0.3346, 0.25, 0.4593], ["I", "4c", 0.0148, 0.25, 0.6753]], "relaxed_in": "vdW-DF2", "starting_structure": "a measured one from the Crystallography Open Database"}, "values": {"lowest_optical_vibration_at_Γ_in_cm⁻¹": -8, "highest_vibration_at_Γ_without_the_longitudinal_shift_in_cm⁻¹": 189}, "notes_on_the_results": {"notes": ["Optical vibrations at Γ in cm⁻¹, each with the element that has the largest share of its kinetic energy: 8i (56% Sb), 7 (78% Sb), 25 (46% I), 32 (81% I), 34 (96% Sb), 34 (58% I), 34 (62% I), 39 (53% Sb), 41 (99% Sb), 51 (89% I), 53 (75% I), 53 (63% I), 54 (96% I), 54 (92% I), 57 (57% I), 80 (52% I), 86 (55% I), 90 (43% Sb), 91 (58% I), 103 (79% Se), 104 (75% Se), 106 (41% Sb), 111 (47% Se), 112 (96% Se), 113 (96% Se), 144 (61% Se), 153 (63% Se), 155 (58% Se), 156 (53% Sb), 183 (70% Se), 187 (70% Se), 188 (58% Se), 189 (59% Se). In a polar crystal these are the transverse frequencies.", "The lowest frequency is too near zero to tell whether the crystal would distort, since for such a vibration a real one under 20 cm⁻¹ can't be told from an imaginary one.", "With an imaginary vibration, no element's frequency in step with its copies is given, nor the root mean square of all."], "on_the_method": {"caveats": ["The lowest frequency is too near zero to tell whether the crystal would distort, since for such a vibration a real one under 20 cm⁻¹ can't be told from an imaginary one."]}}, "run_times": {"this_calculation": ["VASP, vdW-DF2 forces in one displaced cell for Γ phonons, 24 runs (12 atoms): from 2.5 min (60 k-points) to 11 min (192 k-points) on 16 vCPUs, summing to 2.4 h."]}}